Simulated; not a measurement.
{"formula": "Li2NiMn2TiO8", "space_group": "C2/m", "property": "band gap", "method": {"name": "HSE06, without phonons or spin–orbit coupling", "program": "dft", "known_error": "In our tests on 44 magnetic insulators of 3d metals, HSE06 missed the measured gap, mostly an edge of absorption, by 0.7 eV on average, and was usually too wide."}, "notes": ["Whether the gap is direct is judged in the zone of the magnetic cell, which is twice as large as the crystal's primitive cell and folds its bands.", "Excitations within a partly filled d shell can absorb light far below this gap.", "The remaining notes are on the crystal's structure and ground state.", "r²SCAN+U can choose the wrong magnetic order, or give one to a crystal that really has none."], "caution": "The crystal's structure or ground state is in some doubt; see the notes after the results.", "structure": {"cell": {"a": 10.097, "b": 5.753, "c": 5.873, "beta": 124.74}, "sites": [["Li", "4i", 0.3843, 0, 0.1415], ["Ni", "2a", 0, 0, 0], ["Mn", "4f", 0.25, 0.25, 0.5], ["Ti", "2c", 0, 0, 0.5], ["O", "4i", 0.2411, 0, 0.7135], ["O", "4i", 0.2457, 0, 0.2831], ["O", "8j", 0.0217, 0.2329, 0.2833]], "relaxed_in": "r²SCAN+U (U = 2.4 eV on Ni, 1.7 eV on Mn and 1.4 eV on Ti)", "starting_structure": "a calculated one from the Materials Project"}, "values": {"band_gap_eV": 2.6, "gap_type": "indirect, but nearly direct", "least_direct_gap_eV": 2.61, "sizes_of_the_largest_moments_within_atomic_spheres_μB": {"Mn": 2.66, "Ni": 1.68}}, "ground_state": {"method": "r²SCAN+U", "program": "dft", "energy_above_hull_meV_per_atom": 30, "band_gap_eV": 1.51, "magnetic_order": "antiferromagnetic"}, "notes_on_the_results": {"notes": ["The remaining notes are on the crystal's structure and ground state.", "In rougher runs, whose k-points may differ, another magnetic order lies only 0.8 meV per Ni or Mn atom above the one that is given, and has a gap in r²SCAN+U that is about 0.4 eV narrower."]}, "run_times": {"this_property": ["HSE06 single point with band energies (28 atoms, 24 k-points, bands at 6 k-points, spin-polarised): 52 s on 16 vCPUs (AMD EPYC)."]}}